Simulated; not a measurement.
{"formula": "Pr2(C2O4)3·6H2O", "space_group": "P-1", "property": "relaxed structure and formation energy", "method": {"name": "r²SCAN+rVV10", "program": "our DFT code", "known_error": "On molecular and organic crystals with hydrogen in our tests, none with a Hubbard U, it put 14 formation energies 0.1 eV per atom below their measured enthalpies, and made volumes 5% too small, on average. Its competing phases and elements may have used any of our builds. Put on one zero, their energies agreed within 0.13 meV per atom in nine of ten, but about one magnetic run in fifty ended in another state."}, "notes": ["The hull is built from a list of measured and predicted phases of these elements, in the same method. Most of those were relaxed by a learned potential and then loosely by DFT, which in a few left the potential's cell as it was.", "The formation energy leaves out zero-point energy, which matters with so much hydrogen.", "A label such as H1 counts that element's sites, in the structure's order.", "The formation energy is relative to double hcp Pr, H₂ molecules, graphite and O₂ molecules.", "Pr is calculated as trivalent, with its 4f electrons held in the core, so their moment and levels are left out. Its PAW file is pslibrary's, regenerated with an added f projector that was set by agreement with VASP.", "Holding 4f in the core leaves false steps in formation energy from one lanthanide to the next. In our tests against measurement, and relative to La₂O₃, the sesquioxides in plain r²SCAN are bound too weakly by 0.4 eV for each Pr, 0.25 for Nd and 0.1 for Sm, and too strongly by up to 0.1 for Tb to Er and 0.2 for Tm. Gd's and Lu's, with 4f in the valence, are 0.15 and 0.2 too weak on that scale. The steps are smaller in alloys. The energy above the hull mostly cancels these steps. A frozen 4f shell overstates the lanthanides' contraction. In our r²SCAN tests against measured cells, insulators' volumes were typically 2% too large with Pr or Nd and 1 to 2% too small with Dy to Tm, against 0.5% too large with Y, La or Lu. Pr's filled 4f level can really lie above the anions' bands, and narrow the gap greatly. Pr₂O₃'s measured optical gap is 3.9 eV (quoted by Boust et al., arXiv:2110.00400), while in our test HSE06 gave 5.3 with Pr's 4f shell frozen.", "The gap in r²SCAN+rVV10 is usually too narrow, unless a real 4f level lies inside it."], "structure": {"cell": {"a": 5.966, "b": 7.54, "c": 8.871, "alpha": 97.94, "beta": 100.02, "gamma": 95.5}, "sites": [["Pr", "2i", 0.006, 0.3135, 0.292], ["H", "2i", 0.04, 0.3585, 0.879], ["H", "2i", 0.21, 0.6874, 0.2166], ["H", "2i", 0.3591, 0.7382, 1.0138], ["H", "2i", 0.3835, 0.9581, 0.2883], ["H", "2i", 0.417, 0.0923, 0.7975], ["H", "2i", 0.4644, 0.6432, 0.8774], ["C", "2i", 0.084, 0.0637, 0.9687], ["C", "2i", 0.121, 0.9801, 0.4861], ["C", "2i", 0.4456, 0.525, 0.5715], ["O", "2i", 0.0642, 0.6128, 0.209], ["O", "2i", 0.1337, 0.2227, 0.0397], ["O", "2i", 0.1554, -0.0003, 0.8508], ["O", "2i", 0.2028, 0.8526, 0.5433], ["O", "2i", 0.2167, 0.0802, 0.4073], ["O", "2i", 0.2312, 0.4873, 0.5541], ["O", "2i", 0.3231, 0.6528, 0.9173], ["O", "2i", 0.4229, 0.4011, 0.3065], ["O", "2i", 0.4228, 0.8714, 0.2067]], "relaxed_in": "r²SCAN+rVV10", "before_relaxation": {"source": "a measured one from the Crystallography Open Database", "space_group": "P-1", "cell": {"a": 6.037, "b": 7.622, "c": 8.935, "alpha": 98.33, "beta": 99.81, "gamma": 96.73}, "sites": [["Pr", "2i", 0.0078, 0.3076, 0.2949], ["H", "2i", 0.0248, 0.3971, 0.8761], ["H", "2i", 0.1653, 0.6872, 0.2227], ["H", "2i", 0.3701, 0.7229, 0.9989], ["H", "2i", 0.4103, 0.9339, 0.2922], ["H", "2i", 0.441, 0.1177, 0.7969], ["H", "2i", 0.4419, 0.6466, 0.874], ["C", "2i", 0.0808, 0.0659, 0.9678], ["C", "2i", 0.1211, 0.9845, 0.4891], ["C", "2i", 0.4452, 0.5278, 0.5703], ["O", "2i", 0.0612, 0.5993, 0.2071], ["O", "2i", 0.1296, 0.2232, 0.0431], ["O", "2i", 0.1455, 0.0077, 0.8485], ["O", "2i", 0.1996, 0.8587, 0.5448], ["O", "2i", 0.2182, 0.0884, 0.4151], ["O", "2i", 0.2322, 0.4964, 0.5514], ["O", "2i", 0.3249, 0.6708, 0.9072], ["O", "2i", 0.4215, 0.3991, 0.309], ["O", "2i", 0.4213, 0.8694, 0.2101]]}}, "values": {"formation_energy_eV_per_atom": -1.535, "energy_above_hull_meV_per_atom": 32, "band_gap_eV": 3.59, "gap_is_direct": false, "least_direct_gap_eV": 3.71, "density_g_per_cm3": 2.81, "volume_Å3_per_atom": 10.17, "magnetic_order_without_4f_moments": "none", "dimensions_of_bonding": 3, "is_polar": false, "nearest_neighbours_Å": {"H–O": 0.97, "C–O": 1.25, "Pr–O": 2.47}, "neighbours": {"Pr": "9 O at 2.47 to 2.58 Å", "H1, H2, H3, H4, H5 and H6": "1 O at 0.97 to 0.98 Å, facing 1 O at 1.80 to 1.91 Å (O–H···O 143 to 172°)", "C1, C2 and C3": "2 O at 1.25 to 1.26 Å (126° apart) and 1 C at 1.54 to 1.56 Å", "O1 and O7": "2 H at 0.97 to 0.98 Å (107 to 108° apart) and 1 Pr at 2.48 to 2.51 Å", "O2, O3, O4, O5 and O8": "1 C at 1.25 to 1.26 Å and 1 Pr at 2.47 to 2.53 Å", "O6": "1 C at 1.26 Å and 2 Pr at 2.58 Å", "O9": "2 H at 0.98 Å (106° apart)"}, "lowest_mixture_of_other_formulas": [{"formula": "H2O", "space_group": "R-3", "share_of_atoms": 0.474, "formation_energy_eV_per_atom": -1.067, "structure_is_from": "the Materials Project"}, {"formula": "Pr2(CO3)3", "space_group": "I2_13", "share_of_atoms": 0.368, "formation_energy_eV_per_atom": -2.436, "structure_is_by_analogy": true}, {"formula": "CO2", "space_group": "Pa-3", "share_of_atoms": 0.118, "formation_energy_eV_per_atom": -1.384, "structure_is_from": "the Materials Project"}, {"formula": "C", "share_of_atoms": 0.04}], "energy_above_that_mixture_meV_per_atom": 32}, "measured": ["Measured at an unlisted temperature: a = 6.037 Å, b = 7.622 Å, c = 8.935 Å, α = 98.33°, β = 99.81° and γ = 96.73° (Yang et al., Acta Crystallographica E, 2009; COD 2223170). The relaxed volume is 2.6% smaller. In the measured cell, the relaxed fractional coordinates put every atom but H within 0.18 Å of its measured place, and every H within 0.33 Å. A measured place of H is often rough, above all where it was found with X-rays, which hardly see H and put it too near the atom that it is bonded to.", "Measured: volume 10.44 Å³/atom (273 K, diffraction)."], "notes_on_the_results": {"notes": ["DFT reaches this structure both by itself and after a learned potential has taken the relaxation's first steps. No distortion of lower symmetry was looked for, except any that an order of spins or orbitals brings, so the crystal may be unstable against one.", "Through its 9 O, Pr shares an edge with 1 Pr. That count leaves out C.", "Another structure of this formula, a measured one (COD 2224710) in space group P2_1/c, lies 3 meV per atom below the crystal, which counts as a tie, and its volume is about 2% larger.", "The relaxed crystal is itself among the listed phases, one from the Materials Project, and the Materials Project or the COD lists a sample in its space group.", "No moments survive from a start with parallel spins.", "The band gap is indirect, from the zone-boundary point k = (0.5, 0, 0) to the zone-boundary point k = (0, 0.5, −0.5). The least direct gap lies at the zone-boundary point k = (0.5, 0, 0). Here k is in the reciprocal axes of the conventional cell."]}, "run_times": {"relaxation_and_ground_state": ["The learned potential PET-OMat, first guess at the structure, which DFT may not use (38 atoms): 16 s on 4 vCPUs (AMD EPYC).", "Our DFT code, r²SCAN+rVV10 single point, 2 runs (38 atoms, 24 k-points, spin-polarised): 10 to 13 s each on 16 vCPUs (AMD EPYC).", "Our DFT code, r²SCAN+rVV10 relaxation, 5 runs (38 atoms): from 7 s (24 k-points, 2 steps) to 24 s (24 k-points, 12 steps) on 16 vCPUs (AMD EPYC), summing to 79 s.", "Our DFT code, r²SCAN+rVV10 single point with band energies, 2 runs (38 atoms, 24 k-points): 12 s (bands at 105 k-points) and 12 s (bands at 82 k-points) on 16 vCPUs (AMD EPYC).", "Together these used 35 vCPU-minutes."]}}